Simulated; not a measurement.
{"material": "LaGa₂ on AlGaN₂(000-1)", "family": "contacts to nitride semiconductors", "design": {"semiconductor": "AlGaN2", "face": "(000-1)", "contact": "LaGa2"}, "name": "LaGa₂ on AlGaN₂(000-1)", "semiconductor": "AlGaN2", "semiconductor_face": "(000-1)", "contact": "LaGa2", "contact_structure": "relaxed from COD 8101139", "contact_space_group": "P6/mmm", "spin": "none, so any magnetic order is left out", "terminating_element": null, "segregated_element": null, "method": "Periodic cells of alternating semiconductor and contact, each with two interfaces and its own orientation of the contact, which takes the strain. The learned potential PET-MAD chose each cell's endings and arrangement. Our DFT code then relaxed all but the semiconductor's middle in r²SCAN (PAW, 480 eV). A barrier joins r²SCAN's Fermi level to the bulk's HSE06 band edges through the electrostatic potential in that middle, with spin–orbit coupling in the valence edge. It is the named face's, and the interface energy is the mean of that face's and the opposite one's. The interface energy is against the bulk semiconductor and the strained contact, whose strain energy is the learned potential's, at the chemical potentials given, which are in the middle of any range that is left free, and against the pure element for any added atoms. That with no reservoir has each cell at the potentials that favour it least, of those that the two crystals allow with the difference between the two mixed elements held as given. A relaxation has settled once its forces are under 0.12 eV/Å and the next step promises under 0.03 eV, or once they are under 0.35 eV/Å and two steps have gained under 0.03 eV.", "check_against_measurements": {"summary": "This method failed its comparison with measurements on such contacts. Against published electron barriers of 13 contacts on GaN and AlN, it was 1.16 eV off (root mean square), though studies of n-type and p-type layers differ by more than that among themselves. Within one study, the difference between two contacts was 1.00 eV off, which is worse than the 0.42 eV of predicting none. AlGaN₂, BN, most compounds and interface energies are unchecked. That comparison came before the search was made to favour stoichiometric faces, and a rerun of most of its cases was still worse than predicting none. The calculated gaps of GaN and AlN are 3.15 and 5.61 eV, against a measured 3.43 (Liu et al., MRS Proceedings) and 6.02 (Physical Review B 82, 075208, 2010). So these values are this method's, and aren't known to be a real contact's.", "properties": {}}, "notes": ["with one cell, the barrier is that of the arrangement found, and another search could give a different one", "across this face the ordered alloy is a stack of pure planes, and each face is tried with only three of its four endings, so which parent compound's layer the contact meets, and a surplus of up to a plane, needn't be a preference", "on this polar face the barrier is rough, as the potential's slope in the semiconductor's middle is followed in a straight line to the face", "every interface is clean and at 0 K; the search lets the outer 3 to 4 Å of each crystal mix, which for a reactive metal can take up most or all of the contact, as that may be only 11 Å thick", "the search is short and can miss the lowest arrangement, and the barriers have no image lowering or band bending", "the k-mesh is shifted to leave out the zone's centre, so states at a band's very edge aren't sampled; a negative barrier means that the Fermi level lies in the band, and its size is rough", "VASP supplied the band edges' small steps from the k-mesh to the true extrema, and the spin–orbit shift", "the two mixed elements' chemical potentials differ as the energies of formation of AlN and GaN do, or as nearly as the contact allows", "in choosing the cells, any more or less N than a stoichiometric face has was priced at whichever end of the semiconductor's range of chemical potentials favours it least", "AlGaN₂ is an ordered crystal, which stands for the alloy with equal parts", "the search could add or remove outer atoms, so the element that meets the contact needn't be the one that usually ends this face"], "electron_barrier_eV": 1.97, "hole_barrier_eV": 2.21, "hse06_band_gap_eV": 4.18, "interface_energy_J_per_m2": 0.83, "interface_energy_with_no_reservoir_J_per_m2": 1.65, "values_are": "means over the cells", "cells_without_a_result": 0, "barrier_standard_error_eV": 0.27, "barrier_standard_error_is": "from the 0.27 eV by which such a contact's cells usually scatter", "chemical_potentials_against_the_elements_eV": {"Al": -2.57, "Ga": -0.62, "N": -0.67, "La": -1.23}, "cells": [{"contact_face": "(0001)", "contact_strains_percent": [-3.2, -3.2], "area_angstrom2": 60.0, "formula": "Al28Ga52La16N58", "electron_barrier_eV": 1.97, "hole_barrier_eV": 2.21, "interface_energy_J_per_m2": 0.83, "rough_electron_barrier_at_the_opposite_face_eV": 1.21, "k_mesh": [4, 4, 1], "largest_force_eV_per_angstrom": 0.092, "relaxation_settled": true, "thickest_mixed_layer_angstrom": 0.0, "contact_atoms": 40, "contact_atoms_over_3.6_angstrom_from_the_semiconductors": 30, "structure_from_the_learned_potential": {"lattice_angstrom": [[6.291, 5.448, 0.0], [-7.864, 2.724, 0.0], [-1.154, -0.254, 37.229]], "species": ["Ga", "Ga", "Ga", "Ga", "Ga", "Ga", "Ga", "Ga", "La", "La", "La", "La", "N", "N", "Ga", "Ga", "Ga", "N", "N", "N", "N", "N", "N", "N", "Ga", "Ga", "Ga", "Ga", "Al", "Al", "Al", "Al", "Al", "Al", "Al", "N", "N", "N", "N", "N", "N", "N", "Ga", "Ga", "Ga", "Ga", "Ga", "Ga", "Ga", "N", "N", "N", "N", "N", "N", "N", "Al", "Al", "Al", "Al", "Al", "Al", "Al", "N", "N", "N", "N", "N", "N", "N", "Ga", "Ga", "Ga", "Ga", "Ga", "Ga", "Ga", "N", "N", "N", "N", "N", "N", "N", "Al", "Al", "Al", "Al", "Al", "Al", "Al", "N", "N", "N", "N", "N", "N", "N", "Ga", "Ga", "Ga", "Ga", "Ga", "Ga", "Ga", "N", "N", "N", "N", "N", "N", "N", "Al", "Al", "Al", "Al", "Al", "Al", "Al", "N", "N", "N", "N", "N", "N", "N", "La", "La", "La", "La", "Ga", "Ga", "Ga", "Ga", "Ga", "Ga", "Ga", "Ga", "La", "La", "La", "La", "Ga", "Ga", "Ga", "Ga", "Ga", "Ga", "Ga", "Ga", "La", "La", "La", "La"], "cartesian_positions_angstrom": [[-2.772, 3.432, -13.395], [-0.409, 3.873, -13.412], [4.321, 4.789, -13.161], [-1.218, 7.964, -13.176], [1.157, 2.047, -13.162], [0.354, 6.156, -13.17], [-4.338, 5.252, -13.163], [2.742, 6.599, -13.184], [-4.999, 2.946, -10.888], [1.811, 4.354, -10.922], [-1.971, 5.37, -10.671], [-1.227, 1.974, -10.691], [-3.018, 3.464, -9.937], [-0.156, 3.864, -9.926], [1.566, 6.371, -8.222], [-3.164, 3.579, -8.01], [0.034, 3.668, -8.008], [0.028, 0.025, -7.216], [-3.148, 5.401, -7.3], [3.082, 5.407, -7.273], [1.581, 2.747, -7.32], [-4.754, 2.729, -7.35], [-1.55, 2.743, -7.292], [0.063, 5.45, -7.258], [3.179, 3.61, -8.16], [-6.336, 3.688, -8.15], [-1.615, 0.88, -7.44], [-1.546, 6.35, -7.435], [-4.726, 2.715, -5.444], [-3.194, 5.42, -5.37], [-1.569, 2.774, -5.363], [0.059, 5.427, -5.356], [0.043, 0.028, -5.295], [1.581, 2.72, -5.429], [3.093, 5.417, -5.366], [-6.268, 3.642, -4.808], [3.136, 3.622, -4.808], [-3.157, 3.622, -4.823], [-1.574, 6.342, -4.872], [-1.583, 0.914, -4.867], [0.012, 3.626, -4.809], [1.576, 6.367, -4.799], [-6.291, 3.632, -2.846], [3.145, 3.632, -2.846], [-3.145, 3.632, -2.846], [-1.573, 6.356, -2.846], [-1.573, 0.908, -2.846], [0.0, 3.632, -2.846], [1.573, 6.356, -2.846], [-4.718, 2.724, -2.178], [-3.145, 5.448, -2.178], [-1.573, 2.724, -2.178], [0.0, 5.448, -2.178], [0.0, 0.0, -2.178], [1.573, 2.724, -2.178], [3.145, 5.448, -2.178], [-4.718, 2.724, -0.286], [-3.145, 5.448, -0.286], [-1.573, 2.724, -0.286], [0.0, 5.448, -0.286], [0.0, 0.0, -0.286], [1.573, 2.724, -0.286], [3.145, 5.448, -0.286], [-6.291, 3.632, 0.286], [3.145, 3.632, 0.286], [-3.145, 3.632, 0.286], [-1.573, 6.356, 0.286], [-1.573, 0.908, 0.286], [0.0, 3.632, 0.286], [1.573, 6.356, 0.286], [-6.291, 3.632, 2.252], [3.145, 3.632, 2.252], [-3.145, 3.632, 2.252], [-1.573, 6.356, 2.252], [-1.573, 0.908, 2.252], [0.0, 3.632, 2.252], [1.573, 6.356, 2.252], [-4.718, 2.724, 2.919], [-3.145, 5.448, 2.919], [-1.573, 2.724, 2.919], [0.0, 5.448, 2.919], [0.0, 0.0, 2.919], [1.573, 2.724, 2.919], [3.145, 5.448, 2.919], [-4.72, 2.723, 4.808], [-3.144, 5.448, 4.807], [-1.569, 2.724, 4.812], [0.004, 5.447, 4.808], [0.001, 0.003, 4.812], [1.572, 2.723, 4.812], [3.147, 5.452, 4.808], [-6.289, 3.629, 5.397], [3.145, 3.635, 5.38], [-3.148, 3.63, 5.381], [-1.569, 6.355, 5.381], [-1.575, 0.908, 5.398], [0.002, 3.634, 5.398], [1.573, 6.356, 5.397], [3.134, 3.639, 7.326], [-3.144, 3.62, 7.327], [-1.562, 6.364, 7.327], [1.573, 6.357, 7.355], [0.008, 3.643, 7.362], [-6.287, 3.62, 7.361], [-1.585, 0.911, 7.361], [-3.146, 5.449, 7.964], [1.583, 2.717, 8.01], [-1.571, 2.738, 8.011], [6.279, 5.444, 8.011], [-4.702, 2.718, 8.043], [3.131, 5.438, 8.042], [-0.002, 5.467, 8.043], [-3.144, 5.452, 9.806], [1.605, 2.674, 9.89], [-1.544, 2.777, 9.892], [6.233, 5.449, 9.893], [-4.663, 2.724, 9.932], [3.117, 5.405, 9.932], [-0.023, 5.497, 9.933], [-1.605, 0.939, 10.484], [0.042, 3.645, 10.486], [-6.3, 3.591, 10.489], [-1.609, 6.371, 10.58], [-3.115, 3.66, 10.578], [3.153, 3.594, 10.581], [1.574, 6.358, 10.667], [0.968, 4.124, 12.606], [-3.141, 5.436, 12.609], [-6.327, 2.533, 12.605], [-2.485, 1.471, 12.613], [2.359, 2.233, 14.686], [5.495, 4.997, 14.686], [-1.546, 3.622, 14.685], [1.576, 6.341, 14.847], [0.006, 1.803, 15.009], [-3.924, 3.177, 15.042], [3.161, 4.517, 15.043], [-0.796, 5.884, 15.043], [-3.134, 5.439, 17.152], [0.798, 4.07, 17.162], [-6.287, 2.717, 17.16], [-2.341, 1.355, 17.159], [-1.568, 3.623, 19.311], [2.366, 2.255, 19.318], [1.577, 6.347, 19.316], [5.512, 4.982, 19.309], [-0.779, 5.89, 19.603], [3.149, 4.53, 19.58], [-3.924, 3.167, 19.587], [0.005, 1.808, 19.597], [-3.135, 5.461, 21.726], [0.807, 4.08, 21.74], [-6.29, 2.718, 21.741], [-2.346, 1.338, 21.728]]}, "structure_relaxed_in_r2scan": {"lattice_angstrom": [[6.291, 5.448, 0.0], [-7.864, 2.724, 0.0], [-1.153, -0.259, 37.312]], "species": ["Ga", "Ga", "Ga", "Ga", "Ga", "Ga", "Ga", "Ga", "La", "La", "La", "La", "N", "N", "Ga", "Ga", "Ga", "N", "N", "N", "N", "N", "N", "N", "Ga", "Ga", "Ga", "Ga", "Al", "Al", "Al", "Al", "Al", "Al", "Al", "N", "N", "N", "N", "N", "N", "N", "Ga", "Ga", "Ga", "Ga", "Ga", "Ga", "Ga", "N", "N", "N", "N", "N", "N", "N", "Al", "Al", "Al", "Al", "Al", "Al", "Al", "N", "N", "N", "N", "N", "N", "N", "Ga", "Ga", "Ga", "Ga", "Ga", "Ga", "Ga", "N", "N", "N", "N", "N", "N", "N", "Al", "Al", "Al", "Al", "Al", "Al", "Al", "N", "N", "N", "N", "N", "N", "N", "Ga", "Ga", "Ga", "Ga", "Ga", "Ga", "Ga", "N", "N", "N", "N", "N", "N", "N", "Al", "Al", "Al", "Al", "Al", "Al", "Al", "N", "N", "N", "N", "N", "N", "N", "La", "La", "La", "La", "Ga", "Ga", "Ga", "Ga", "Ga", "Ga", "Ga", "Ga", "La", "La", "La", "La", "Ga", "Ga", "Ga", "Ga", "Ga", "Ga", "Ga", "Ga", "La", "La", "La", "La"], "cartesian_positions_angstrom": [[-2.769, 3.429, -13.428], [-0.42, 3.886, -13.367], [4.326, 4.787, -13.272], [-1.222, 7.972, -13.108], [1.156, 2.054, -13.311], [0.36, 6.174, -13.314], [-4.343, 5.248, -13.209], [2.739, 6.597, -13.204], [-5.0, 2.956, -10.922], [1.832, 4.344, -10.967], [-1.955, 5.386, -10.714], [-1.229, 1.961, -10.719], [-3.016, 3.483, -9.978], [-0.131, 3.859, -9.964], [1.571, 6.388, -8.241], [-3.166, 3.59, -8.048], [0.05, 3.668, -8.042], [0.016, 0.031, -7.183], [-3.125, 5.404, -7.291], [3.085, 5.43, -7.256], [1.598, 2.754, -7.331], [-4.749, 2.74, -7.352], [-1.548, 2.745, -7.309], [0.052, 5.447, -7.259], [3.22, 3.635, -8.203], [-6.356, 3.689, -8.192], [-1.614, 0.881, -7.473], [-1.538, 6.367, -7.462], [-4.729, 2.717, -5.466], [-3.187, 5.424, -5.382], [-1.57, 2.771, -5.382], [0.05, 5.428, -5.367], [0.033, 0.03, -5.29], [1.585, 2.719, -5.455], [3.091, 5.423, -5.372], [-6.268, 3.643, -4.797], [3.138, 3.623, -4.798], [-3.158, 3.623, -4.815], [-1.571, 6.346, -4.836], [-1.588, 0.921, -4.833], [0.015, 3.624, -4.805], [1.568, 6.37, -4.79], [-6.291, 3.632, -2.846], [3.145, 3.632, -2.846], [-3.145, 3.632, -2.846], [-1.573, 6.356, -2.846], [-1.573, 0.908, -2.846], [0.0, 3.632, -2.846], [1.573, 6.356, -2.846], [-4.718, 2.724, -2.178], [-3.145, 5.448, -2.178], [-1.573, 2.724, -2.178], [0.0, 5.448, -2.178], [0.0, 0.0, -2.178], [1.573, 2.724, -2.178], [3.145, 5.448, -2.178], [-4.718, 2.724, -0.286], [-3.145, 5.448, -0.286], [-1.573, 2.724, -0.286], [0.0, 5.448, -0.286], [0.0, 0.0, -0.286], [1.573, 2.724, -0.286], [3.145, 5.448, -0.286], [-6.291, 3.632, 0.286], [3.145, 3.632, 0.286], [-3.145, 3.632, 0.286], [-1.573, 6.356, 0.286], [-1.573, 0.908, 0.286], [0.0, 3.632, 0.286], [1.573, 6.356, 0.286], [-6.291, 3.632, 2.252], [3.145, 3.632, 2.252], [-3.145, 3.632, 2.252], [-1.573, 6.356, 2.252], [-1.573, 0.908, 2.252], [0.0, 3.632, 2.252], [1.573, 6.356, 2.252], [-4.718, 2.724, 2.919], [-3.145, 5.448, 2.919], [-1.573, 2.724, 2.919], [0.0, 5.448, 2.919], [0.0, 0.0, 2.919], [1.573, 2.724, 2.919], [3.145, 5.448, 2.919], [-4.721, 2.723, 4.813], [-3.145, 5.448, 4.813], [-1.569, 2.724, 4.818], [0.003, 5.446, 4.813], [-0.001, 0.003, 4.818], [1.571, 2.722, 4.818], [3.146, 5.451, 4.813], [-6.289, 3.628, 5.39], [3.144, 3.635, 5.373], [-3.147, 3.63, 5.373], [-1.569, 6.356, 5.373], [-1.577, 0.909, 5.391], [0.003, 3.636, 5.391], [1.573, 6.356, 5.387], [3.133, 3.637, 7.331], [-3.143, 3.619, 7.331], [-1.561, 6.364, 7.331], [1.573, 6.356, 7.354], [0.011, 3.641, 7.367], [-6.288, 3.618, 7.366], [-1.585, 0.913, 7.367], [-3.144, 5.449, 7.942], [1.583, 2.714, 7.997], [-1.568, 2.738, 7.996], [6.278, 5.444, 7.995], [-4.701, 2.715, 8.021], [3.131, 5.438, 8.023], [0.0, 5.466, 8.024], [-3.146, 5.449, 9.796], [1.605, 2.667, 9.898], [-1.542, 2.778, 9.898], [6.228, 5.446, 9.896], [-4.663, 2.722, 9.929], [3.119, 5.402, 9.931], [-0.024, 5.494, 9.933], [-1.608, 0.941, 10.462], [0.047, 3.648, 10.465], [-6.299, 3.58, 10.458], [-1.612, 6.366, 10.55], [-3.116, 3.664, 10.543], [3.156, 3.59, 10.547], [1.575, 6.356, 10.659], [0.961, 4.137, 12.617], [-3.14, 5.434, 12.619], [-6.326, 2.548, 12.614], [-2.492, 1.463, 12.621], [2.346, 2.248, 14.736], [5.498, 4.998, 14.728], [-1.555, 3.612, 14.728], [1.571, 6.348, 14.916], [0.0, 1.803, 14.998], [-3.937, 3.18, 14.975], [3.161, 4.531, 14.991], [-0.794, 5.877, 14.981], [-3.139, 5.442, 17.182], [0.786, 4.074, 17.197], [-6.282, 2.716, 17.197], [-2.351, 1.348, 17.194], [-1.564, 3.624, 19.521], [2.363, 2.258, 19.514], [1.574, 6.347, 19.511], [5.512, 4.984, 19.513], [-0.776, 5.891, 19.432], [3.155, 4.53, 19.431], [-3.921, 3.17, 19.443], [0.01, 1.808, 19.444], [-3.141, 5.455, 21.765], [0.805, 4.081, 21.796], [-6.297, 2.712, 21.792], [-2.355, 1.337, 21.768]]}}], "notes_on_the_results": {"notes": ["the search could add or remove atoms at the chemical potentials given, as if from a reservoir, and the interface energy includes what that gained; had the two crystals been their only source, with pure elements left over or the alloy's proportions shifted, the same cells would give 1.65 J/m², or less if those elements reacted in turn"]}, "run_times": ["structure search with the learned potential PET-MAD, 3 runs (154 to 175 atoms): 463 to 961 s each on 16 vCPUs (AMD EPYC, Intel Xeon).", "r²SCAN relaxation in our DFT code (154 atoms): 112 s on 16 vCPUs (AMD EPYC).", "r²SCAN single point in our DFT code (154 atoms): 663 s on 16 vCPUs (AMD EPYC)."]}